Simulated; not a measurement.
{"material": "amorphous La₀.₇Nd₀.₃O₁.₅ on GaN", "family": "amorphous insulators on GaN and silicon carbide", "design": {"channel": "GaN", "host": "La", "guest": "Nd", "share": 0.3, "nitrogen": 0}, "what": "one cell of amorphous La₀.₇Nd₀.₃O₁.₅", "formula": "La25Nd11O54", "method": "Quenched from the melt with the learned potential PET-MAD, which also gave the vibrations, and relaxed with its cell in r²SCAN (our DFT code). The gap with vibrations is from one snapshot, so its difference from the gap at rest is noisy. A gap is at Γ. It passes over one filled level for every 20 anions, and up to as many empty ones that are spread over fewer than ten atoms. The optical permittivity is from r²SCAN in VASP.", "check_against_measurements": {"summary": "Barriers for holes were compared with 18 photoemission values from three groups, mostly of simple oxides on GaN. A change of insulator within one group's values was 0.63 eV off, against 1.03 eV for predicting no change, but among the metal oxides alone it was hardly better than predicting no change. Barriers for electrons failed the same check (1.6 eV off, no better than no change), and oxynitrides, the interface's own dipole and the other properties are unchecked.", "properties": {"barrier for holes": {"bar": "missed, with an error in a change of 0.63 eV, where 0.5 was allowed and predicting no change gives 1.03", "least_change_taken_as_resolved": "0.65 eV"}}, "failed": {"barrier for electrons": "an error in a change of 1.63 eV, against a bar of 0.50 and 1.60 for predicting no change"}}, "known_limit": "Against 12 measured cases on GaN and SiC, ten of this method's conduction edges were within about 0.8 eV, as often high as low. MgO's was about 3 eV too low, and that of an oxide of Al and Ti 1.5 eV too high. So a change in the barrier for electrons between insulators was no better than predicting none. Where our DFT code holds a lanthanide's 4f shell in the core, it uses pslibrary's PAW files with an added f projector. That projector was set by agreement with VASP, so a repeat in VASP isn't wholly independent.", "caveats": ["The learned potential treated Nd as La. DFT has Nd with its 4f shell in the core, so the edges leave out any 4f levels.", "By our own rule, a cell is partly crystallised if its cations' strongest Bragg peak is over half a perfect crystal's. Glassy ones have 0.15 to 0.4 of it, and some lie between.", "The hybrid's gaps of these glasses can miss those of real films by about 2 eV either way. Silica's is 9.9 eV against a measured 8.9 (Afanas'ev and Stesmans, 2000), and MgO's barriers on GaN are 2.3 eV for holes and 0.1 for electrons, against a measured 1.2 and 2.8 (Supardan and colleagues, 2019)."], "quench_ps": 13.8, "partly_crystallised": true, "density_g_cm3": 6.516, "optical_permittivity_zz": 4.408, "gap_ev": {"r2scan": 3.423, "hse06": 4.423, "dielectric_dependent_pbe0": 4.965, "dielectric_dependent_pbe0_with_vibrations": 4.947}, "cations": {"La": {"anions_around": 6.52, "median_bond_angstrom": 2.47}, "Nd": {"anions_around": 6.545, "median_bond_angstrom": 2.421}}, "largest_force_left_ev_angstrom": 0.038, "structure_from_learned_potential": {"lattice_angstrom": [[11.507, 0.0, 0.0], [0.0, 11.507, 0.0], [0.0, 0.0, 11.507]], "sites_fractional": [["La", 0.1445, 0.173, 0.8996], ["La", 0.1936, 0.1091, 0.2559], ["La", 0.7743, 0.724, 0.6471], ["O", 0.9118, 0.3573, 0.5836], ["O", 0.6107, 0.2485, 0.1292], ["O", 0.4899, 0.3339, 0.8555], ["O", 0.8586, 0.35, 0.2244], ["O", 0.9689, 0.86, 0.287], ["La", 0.1538, 0.656, 0.5622], ["O", 0.5001, 0.3309, 0.5945], ["Nd", 0.2332, 0.9802, 0.6124], ["O", 0.3362, 0.167, 0.9735], ["O", 0.9503, 0.6135, 0.5933], ["O", 0.479, 0.3972, 0.3224], ["La", 0.8831, 0.1106, 0.7553], ["O", 0.8069, 0.1037, 0.9667], ["O", 0.0754, 0.4595, 0.3973], ["O", 0.5474, 0.9964, 0.0014], ["O", 0.8039, 0.6055, 0.2439], ["La", 0.3913, 0.8275, 0.3915], ["O", 0.5023, 0.4874, 0.0744], ["O", 0.0317, 0.1825, 0.3752], ["La", 0.3387, 0.958, 0.0106], ["Nd", 0.0593, 0.3811, 0.2122], ["La", 0.4301, 0.7645, 0.7626], ["O", 0.6348, 0.1185, 0.7342], ["O", 0.3233, 0.7897, 0.5907], ["La", 0.9301, 0.4809, 0.7525], ["O", 0.2176, 0.7007, 0.3758], ["La", 0.4081, 0.304, 0.1094], ["O", 0.2029, 0.9702, 0.4039], ["Nd", 0.9312, 0.9973, 0.0989], ["O", 0.4798, 0.5762, 0.7117], ["La", 0.1454, 0.7901, 0.2107], ["O", 0.58, 0.7061, 0.9322], ["O", 0.3577, 0.8444, 0.1881], ["La", 0.4423, 0.2279, 0.4249], ["O", 0.157, 0.5481, 0.7559], ["O", 0.8746, 0.6689, 0.8394], ["Nd", 0.641, 0.9953, 0.5527], ["O", 0.0521, 0.7446, 0.0175], ["La", 0.6136, 0.5023, 0.8704], ["O", 0.0483, 0.2074, 0.0871], ["O", 0.7982, 0.0461, 0.2488], ["O", 0.2529, 0.2396, 0.6941], ["La", 0.5917, 0.0427, 0.2139], ["La", 0.813, 0.2082, 0.3644], ["O", 0.0529, 0.0969, 0.6239], ["O", 0.9994, 0.287, 0.8299], ["O", 0.2498, 0.3158, 0.2443], ["La", 0.0876, 0.2816, 0.5453], ["Nd", 0.8718, 0.5147, 0.4332], ["O", 0.793, 0.8405, 0.0761], ["La", 0.34, 0.4308, 0.7123], ["O", 0.7254, 0.5107, 0.6853], ["Nd", 0.6265, 0.1863, 0.9349], ["O", 0.3249, 0.7435, 0.945], ["La", 0.7632, 0.796, 0.3161], ["O", 0.6159, 0.1463, 0.3988], ["O", 0.2524, 0.5912, 0.1418], ["O", 0.8063, 0.871, 0.4992], ["O", 0.4281, 0.0597, 0.5625], ["Nd", 0.8669, 0.6432, 0.0507], ["La", 0.8785, 0.314, 0.0046], ["Nd", 0.6609, 0.4414, 0.2115], ["O", 0.1544, 0.9758, 0.1132], ["La", 0.1722, 0.5969, 0.9598], ["O", 0.4671, 0.6449, 0.3334], ["La", 0.6867, 0.8783, 0.905], ["La", 0.7002, 0.3063, 0.6318], ["O", 0.0129, 0.4814, 0.028], ["O", 0.606, 0.8407, 0.7014], ["La", 0.5502, 0.5314, 0.4991], ["O", 0.5859, 0.8979, 0.3586], ["O", 0.0753, 0.8436, 0.6214], ["O", 0.8412, 0.9087, 0.7652], ["O", 0.7519, 0.4773, 0.0213], ["O", 0.7106, 0.6505, 0.468], ["Nd", 0.0136, 0.8282, 0.8179], ["O", 0.0278, 0.0143, 0.8852], ["O", 0.7589, 0.3169, 0.8319], ["O", 0.3235, 0.9731, 0.8008], ["La", 0.2999, 0.5126, 0.3288], ["Nd", 0.4496, 0.6787, 0.101], ["La", 0.9774, 0.9705, 0.4709], ["O", 0.3052, 0.494, 0.5304], ["O", 0.8115, 0.1171, 0.5536], ["O", 0.706, 0.3964, 0.4318], ["O", 0.4042, 0.1242, 0.2376], ["Nd", 0.4272, 0.1492, 0.7479]]}, "structure_after_r2scan": {"lattice_angstrom": [[11.713, -0.127, 0.249], [-0.127, 11.558, 0.189], [0.249, 0.189, 11.16]], "sites_fractional": [["La", 0.1452, 0.1669, 0.8943], ["La", 0.1978, 0.1099, 0.2528], ["La", 0.777, 0.728, 0.6466], ["O", 0.9107, 0.3576, 0.5728], ["O", 0.6171, 0.2566, 0.1257], ["O", 0.4929, 0.3297, 0.8712], ["O", 0.8674, 0.36, 0.2249], ["O", 0.9678, 0.8679, 0.2873], ["La", 0.1458, 0.6619, 0.5695], ["O", 0.496, 0.3312, 0.6013], ["Nd", 0.2322, 0.9815, 0.6159], ["O", 0.3216, 0.1703, 0.9879], ["O", 0.9475, 0.6134, 0.5846], ["O", 0.4822, 0.4027, 0.3232], ["La", 0.8869, 0.1164, 0.7563], ["O", 0.8047, 0.1035, 0.9721], ["O", 0.0671, 0.4689, 0.3766], ["O", 0.5475, 0.0075, 0.0002], ["O", 0.7955, 0.6077, 0.2401], ["La", 0.3903, 0.8303, 0.389], ["O", 0.5212, 0.4911, 0.0753], ["O", 0.0338, 0.1819, 0.3733], ["La", 0.3432, 0.9602, 0.0148], ["Nd", 0.071, 0.3764, 0.2027], ["La", 0.4285, 0.7657, 0.7601], ["O", 0.6263, 0.1188, 0.733], ["O", 0.3154, 0.7934, 0.5934], ["La", 0.9146, 0.4749, 0.75], ["O", 0.218, 0.6951, 0.3726], ["La", 0.4113, 0.3152, 0.107], ["O", 0.2006, 0.9679, 0.4065], ["Nd", 0.9344, 0.9979, 0.0982], ["O", 0.4727, 0.5777, 0.7011], ["La", 0.1367, 0.7959, 0.2147], ["O", 0.5719, 0.7102, 0.9371], ["O", 0.3523, 0.8369, 0.1856], ["La", 0.4381, 0.2295, 0.4301], ["O", 0.1702, 0.556, 0.7547], ["O", 0.8733, 0.6675, 0.8364], ["Nd", 0.6421, 0.9981, 0.5532], ["O", 0.0527, 0.7406, 0.0215], ["La", 0.6106, 0.507, 0.8739], ["O", 0.0418, 0.2024, 0.091], ["O", 0.8004, 0.0506, 0.2486], ["O", 0.2586, 0.2319, 0.7045], ["La", 0.5975, 0.0579, 0.2177], ["La", 0.8233, 0.2095, 0.3628], ["O", 0.062, 0.0988, 0.6269], ["O", 0.0053, 0.2909, 0.8281], ["O", 0.2511, 0.3094, 0.2653], ["La", 0.0938, 0.2927, 0.5376], ["Nd", 0.8742, 0.5167, 0.4221], ["O", 0.8057, 0.8365, 0.0669], ["La", 0.3365, 0.4251, 0.7134], ["O", 0.7221, 0.508, 0.6829], ["Nd", 0.6337, 0.1899, 0.93], ["O", 0.3246, 0.7395, 0.95], ["La", 0.7613, 0.8026, 0.3121], ["O", 0.6194, 0.1577, 0.4072], ["O", 0.272, 0.5307, 0.1214], ["O", 0.8024, 0.8778, 0.4974], ["O", 0.4248, 0.0579, 0.5675], ["Nd", 0.8736, 0.6364, 0.0491], ["La", 0.8806, 0.3083, 0.0098], ["Nd", 0.6667, 0.4386, 0.2081], ["O", 0.1533, 0.9752, 0.1105], ["La", 0.1728, 0.5964, 0.9572], ["O", 0.4643, 0.6484, 0.334], ["La", 0.6852, 0.8826, 0.9097], ["La", 0.6956, 0.3034, 0.6234], ["O", 0.0135, 0.4817, 0.0309], ["O", 0.6064, 0.8417, 0.6997], ["La", 0.5603, 0.5369, 0.4931], ["O", 0.5856, 0.9032, 0.3629], ["O", 0.0729, 0.8439, 0.6328], ["O", 0.8384, 0.9124, 0.7644], ["O", 0.7609, 0.4754, 0.0067], ["O", 0.7164, 0.6551, 0.4668], ["Nd", 0.0008, 0.8317, 0.8269], ["O", 0.0193, 0.0131, 0.893], ["O", 0.7685, 0.3075, 0.8201], ["O", 0.3202, 0.9755, 0.8047], ["La", 0.2974, 0.5075, 0.3362], ["Nd", 0.4406, 0.6688, 0.1003], ["La", 0.9773, 0.9751, 0.4786], ["O", 0.2615, 0.4411, 0.5319], ["O", 0.8145, 0.1149, 0.5565], ["O", 0.7074, 0.4043, 0.4246], ["O", 0.4093, 0.1245, 0.2436], ["Nd", 0.4273, 0.1467, 0.7523]]}, "run_times": ["r²SCAN and HSE06 on the channel's crystal in our DFT code (4 atoms): 11 s on 16 vCPUs (Intel Xeon).", "melt, quench and vibrations of the glass with PET-MAD, 6 runs (90 atoms): 1,825 to 2,388 s each on 4 vCPUs (AMD EPYC).", "r²SCAN relaxation of the glass in our DFT code, 6 runs (90 atoms): 134 to 750 s each on 16 vCPUs (AMD EPYC, Intel Xeon).", "levels of the glass in our DFT code, once with HSE06 and twice with dielectric-dependent PBE0, 6 runs (90 atoms): 271 to 945 s each on 16 vCPUs (AMD EPYC, Intel Xeon).", "melt and quench of the insulator on the channel with PET-MAD, 10 runs (277 atoms): 642 to 1,619 s each on 16 vCPUs (AMD EPYC, Intel Xeon).", "r²SCAN relaxation of the stack in our DFT code, 10 runs (367 atoms): 514 to 1,457 s each on 16 vCPUs (Intel Xeon)."]}